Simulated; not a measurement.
{"formula": "BaPd2Sb2", "space_group": "I4/mmm", "property": "plasma frequency and Fermi velocity", "method": {"name": "r²SCAN+rVV10", "program": "The DFT code and BoltzTraP2 26.3.1", "known_error": "In our tests on 28 metals, its plasma frequencies missed the measured ones by 13% in the median and were mostly too high, most of all in the magnets Fe and FeSn, at 1.7 and 2.6 times the measured."}, "notes": ["BoltzTraP2 interpolated the bands from 3927 irreducible k-points. The sums over the Fermi surface are at 300 K, without spin–orbit coupling. The plasma frequency is Drude's, unscreened. All electrons are taken to have one mean free path λ, which isn't calculated. Correlations that make electrons heavier are left out.", "The remaining notes are on the crystal's structure and ground state.", "A crystal with this formula and space group has been made, but this one began from another, predicted structure, and needn't have the same arrangement of atoms."], "caution": "The crystal's structure or ground state is in some doubt; see the notes after the results.", "values": {"plasma_frequency_eV": 3.98, "rms_fermi_velocity_1e5_m_per_s": 6.31, "resistivity_times_mean_free_path_1e-16_ohm_m2": 21.0, "lowest_plasma_frequency_eV": 3.09, "highest_plasma_frequency_eV": 4.35, "resistivity_times_mean_free_path_along_best_axis_1e-16_ohm_m2": 17.2, "resistivity_times_mean_free_path_along_worst_axis_1e-16_ohm_m2": 37.6}, "structure": {"cell": {"a": 4.699, "c": 22.067}, "sites": [["Ba", "4e", 0, 0, 0.1213], ["Pd", "4c", 0, 0.5, 0], ["Pd", "4e", 0, 0, 0.3098], ["Sb", "4d", 0, 0.5, 0.25], ["Sb", "4e", 0, 0, 0.4326]], "relaxed_in": "r²SCAN+rVV10", "starting_structure": "a calculated one from the Alexandria database"}, "ground_state": {"method": "r²SCAN+rVV10", "program": "dft", "energy_above_hull_meV_per_atom": 20, "magnetic_order": "none"}, "notes_on_the_results": {"notes": ["The plasma frequency is 4.35 eV in the ab plane and 3.09 along c, with a root mean square of 3.98. On their own k-mesh, these sums have 0.37 states per eV and atom at the Fermi level.", "The resistivity times λ is 17.2 × 10⁻¹⁶ Ω m² in the ab plane and 37.6 along c, with a harmonic mean of 21.0.", "The remaining notes are on the crystal's structure and ground state.", "The crystal lies 20 meV per atom above another structure of this formula, one from the Materials Project in space group P4/nmm."]}, "run_times": {"this_property": ["r²SCAN+rVV10 single point with band energies, 14 runs (10 atoms, 243 k-points): from 6 s (bands at 212 k-points) to 72 s (bands at 1,309 k-points) on 16 vCPUs, summing to 5.4 min.", "BoltzTraP2, band interpolation and Boltzmann transport, 5 runs (10 atoms, 5 bands): from 5 s (46 irreducible k-points) to 17 s (1,470 irreducible k-points) on 4 vCPUs (AMD EPYC), summing to 50 s.", "BoltzTraP2, band interpolation and Boltzmann transport (10 atoms, 5 bands, 3,927 irreducible k-points): 71 s on 32 vCPUs (AMD EPYC).", "Together these used 2.1 vCPU-hours."]}}